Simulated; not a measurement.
{"material": "amorphous Hf₀.₇Ga₀.₃O₁.₈₅ on SiGe₃", "family": "amorphous insulators on silicon, germanium and other cubic channels", "design": {"channel": "SiGe3", "host": "Hf", "guest": "Ga", "share": 0.3, "nitrogen": 0}, "what": "one periodic stack of amorphous Hf₀.₇Ga₀.₃O₁.₈₅ and SiGe₃(001), with two interfaces", "formula": "Ga14Hf32Ge64O101Si24", "method": "A stack is periodic, with two abrupt interfaces on SiGe₃(001), and has no native oxide, interlayer, hydrogen or fixed charge. The insulator has just enough extra anions to take the electrons of the faces' cut bonds. The channel is an unstrained, ordered cell of eight atoms, and not a random alloy. The insulator was melted and quenched between the faces by the learned potential PET-MAD, with every mass set to 25 u, under restraints that keep the channel whole, its back bonds free of anions, the anions apart and the film unpolarised. Then r²SCAN relaxed it for up to about eight steps at one k-point, with the channel's inner planes held, and lined up the two sides by the potentials at their atoms. The insulator's edges are medians over 6 cells of the glass alone, which PET-MAD quenched and r²SCAN relaxed. They are from PBE0 with 1/ε∞ of exact exchange, in one snapshot of PET-MAD's zero-point and 300 K vibrations. The channel's edges are HSE06's at r²SCAN's lattice, with the valence edge raised as spin–orbit coupling raises r²SCAN's. The code is our DFT code, but for the channel's lattice and spin–orbit shift and the glass's ε∞, which are VASP's.", "check_against_measurements": {"summary": "This method failed its check, against internal photoemission from one group on 12 channels and photoemission from seven groups on silicon. Between channels, a change in the insulator's conduction edge over the channel's valence edge was 0.68 eV off (root mean square), where 0.5 was allowed and predicting no change gives 0.70. A change of insulator was 0.69 eV off for electrons, against 0.64, and 0.87 for holes, against 0.92. Without silica, both were about twice as far off as predicting no change. Against internal photoemission, the conduction edges of insulators other than silica lay 0.5 eV too low on silicon, on average, and 0.5 eV too high on germanium. Barriers for holes were 0.7 eV too high on average, and Al₂O₃'s and HfO₂'s on silicon 0.9 to 2.3 eV too high. Nine of the alloy channels weren't compared, SiGe among them. The channel's gap, which the barrier for electrons subtracts, is unchecked, as are the density, the permittivity and the bonds.", "properties": {}}, "caveats": ["The potential feels no long-range field, and it sets where the ions near the interface end up, and so the interface's dipole. Melting eight pairs again in r²SCAN moved their mean barriers by up to 0.7 eV, and the standard errors leave that out.", "A stack has a gap if r²SCAN gives it over 0.3 eV at its one k-point. The others are averaged in, and the mean is unsound if they are the majority.", "By our own rule, a cell is partly crystallised if its cations' strongest Bragg peak is over half a perfect crystal's. Glassy ones have 0.15 to 0.4 of it, and some lie between.", "The hybrid's gaps of these glasses can miss those of real films by about 2 eV either way. Silica's is 9.9 eV against a measured 8.9 (Afanas'ev and Stesmans, 2000)."], "this_stack": {"electron_barrier_ev": 2.3, "hole_barrier_ev": 2.85, "r2scan_gap_at_one_k_point_ev": 1.127}, "mean_of_all_stacks": {"electron_barrier_ev": 1.971, "hole_barrier_ev": 3.18, "percent_with_a_gap": 90.0}, "partly_crystallised": false, "strongest_bragg_peak_of_the_cations": 0.209, "mean_atom_of_the_channel_faces": {"bonds_to_insulator_anions": 2.0, "bonds_to_insulator_cations": 0.0, "bonds_along_the_face": 0.0, "share_with_under_four_bonds": 0.0}, "largest_force_left_ev_angstrom": 0.062, "quench_ps": 13.8, "structure_from_learned_potential": {"lattice_angstrom": [[11.229, 0.0, 0.0], [0.0, 11.229, 0.0], [0.0, 0.0, 31.67]], "sites_fractional": [["Ge", 0.9911, 0.9775, 0.4422], ["Ge", 0.2893, 0.2655, 0.4454], ["Ge", 0.9989, 0.464, 0.4476], ["Ge", 0.2878, 0.7641, 0.4492], ["Ge", 0.485, 0.9833, 0.4389], ["Ge", 0.7737, 0.2653, 0.4408], ["Ge", 0.5029, 0.4696, 0.4456], ["Ge", 0.7895, 0.7632, 0.4375], ["Ge", 0.374, 0.1202, 0.3954], ["Ge", 0.3849, 0.619, 0.4026], ["Ge", 0.8803, 0.1185, 0.398], ["Ge", 0.8958, 0.6125, 0.3986], ["Si", 0.1407, 0.3701, 0.4009], ["Si", 0.1393, 0.8696, 0.4017], ["Si", 0.6336, 0.37, 0.3965], ["Si", 0.6354, 0.8758, 0.3994], ["Si", 0.2455, 0.9979, 0.3548], ["Si", 0.2526, 0.5015, 0.3571], ["Si", 0.7498, 0.0011, 0.3548], ["Si", 0.7527, 0.5012, 0.3556], ["Ge", 0.0074, 0.2513, 0.3561], ["Ge", 0.0101, 0.7523, 0.3559], ["Ge", 0.5023, 0.25, 0.3543], ["Ge", 0.5061, 0.7498, 0.3568], ["Ge", 0.1264, 0.1236, 0.3102], ["Ge", 0.3736, 0.3764, 0.3102], ["Ge", 0.1264, 0.6236, 0.3102], ["Ge", 0.3736, 0.8764, 0.3102], ["Ge", 0.6264, 0.1236, 0.3102], ["Ge", 0.8736, 0.3764, 0.3102], ["Ge", 0.6264, 0.6236, 0.3102], ["Ge", 0.8736, 0.8764, 0.3102], ["Ge", 0.0014, 0.9986, 0.2649], ["Ge", 0.2486, 0.2514, 0.2649], ["Ge", 0.0014, 0.4986, 0.2649], ["Ge", 0.2486, 0.7514, 0.2649], ["Ge", 0.5014, 0.9986, 0.2649], ["Ge", 0.7486, 0.2514, 0.2649], ["Ge", 0.5014, 0.4986, 0.2649], ["Ge", 0.7486, 0.7514, 0.2649], ["Ge", 0.3736, 0.1236, 0.2206], ["Ge", 0.3736, 0.6236, 0.2206], ["Ge", 0.8736, 0.1236, 0.2206], ["Ge", 0.8736, 0.6236, 0.2206], ["Si", 0.1264, 0.3764, 0.2206], ["Si", 0.1264, 0.8764, 0.2206], ["Si", 0.6264, 0.3764, 0.2206], ["Si", 0.6264, 0.8764, 0.2206], ["Si", 0.2486, 0.9986, 0.1773], ["Si", 0.2486, 0.4986, 0.1773], ["Si", 0.7486, 0.9986, 0.1773], ["Si", 0.7486, 0.4986, 0.1773], ["Ge", 0.0014, 0.2514, 0.1773], ["Ge", 0.0014, 0.7514, 0.1773], ["Ge", 0.5014, 0.2514, 0.1773], ["Ge", 0.5014, 0.7514, 0.1773], ["Ge", 0.1264, 0.1236, 0.133], ["Ge", 0.3736, 0.3764, 0.133], ["Ge", 0.1264, 0.6236, 0.133], ["Ge", 0.3736, 0.8764, 0.133], ["Ge", 0.6264, 0.1236, 0.133], ["Ge", 0.8736, 0.3764, 0.133], ["Ge", 0.6264, 0.6236, 0.133], ["Ge", 0.8736, 0.8764, 0.133], ["Ge", 0.9985, 0.9991, 0.0876], ["Ge", 0.2499, 0.249, 0.0858], ["Ge", 0.0004, 0.5016, 0.0843], ["Ge", 0.2463, 0.7529, 0.0879], ["Ge", 0.5019, 0.998, 0.0841], ["Ge", 0.7517, 0.2463, 0.0886], ["Ge", 0.5057, 0.4973, 0.091], ["Ge", 0.749, 0.7516, 0.0867], ["Ge", 0.3674, 0.1159, 0.0379], ["Ge", 0.3782, 0.6211, 0.0495], ["Ge", 0.8648, 0.117, 0.0426], ["Ge", 0.8623, 0.6218, 0.0398], ["Si", 0.1337, 0.3805, 0.0409], ["Si", 0.1158, 0.8686, 0.044], ["Si", 0.631, 0.3764, 0.0489], ["Si", 0.6371, 0.8796, 0.0397], ["Si", 0.2141, 0.0017, 0.9996], ["Si", 0.2797, 0.4931, 0.0031], ["Si", 0.7646, 0.9881, 0.9916], ["Si", 0.7337, 0.4939, 0.9987], ["Ge", 0.0098, 0.2355, 0.0034], ["Ge", 0.9683, 0.7708, 0.9969], ["Ge", 0.4857, 0.2805, 0.0046], ["Ge", 0.5066, 0.7402, 0.0031], ["O", 0.394, 0.5198, 0.742], ["Hf", 0.5615, 0.2016, 0.7146], ["O", 0.4367, 0.6549, 0.8171], ["Hf", 0.8954, 0.4957, 0.6254], ["O", 0.4975, 0.6182, 0.6532], ["O", 0.3206, 0.2699, 0.8361], ["O", 0.9977, 0.9691, 0.8072], ["O", 0.3962, 0.2463, 0.7294], ["O", 0.8167, 0.4189, 0.9669], ["O", 0.5885, 0.112, 0.7726], ["Ga", 0.439, 0.9132, 0.5977], ["O", 0.1913, 0.9521, 0.5467], ["Ga", 0.479, 0.332, 0.8531], ["O", 0.2309, 0.2072, 0.4912], ["O", 0.2381, 0.5887, 0.969], ["O", 0.3933, 0.0633, 0.9124], ["O", 0.5104, 0.089, 0.4772], ["O", 0.1686, 0.0447, 0.8663], ["Hf", 0.0884, 0.0926, 0.9225], ["O", 0.8057, 0.2479, 0.8909], ["O", 0.5621, 0.1425, 0.6503], ["O", 0.1726, 0.1854, 0.7729], ["Hf", 0.6933, 0.8125, 0.7517], ["Hf", 0.6564, 0.1933, 0.9106], ["O", 0.9649, 0.1604, 0.7023], ["Ga", 0.7956, 0.8421, 0.5285], ["Hf", 0.2056, 0.8879, 0.7016], ["Hf", 0.91, 0.3785, 0.9118], ["O", 0.517, 0.893, 0.8767], ["O", 0.7916, 0.977, 0.7561], ["O", 0.1257, 0.6639, 0.7827], ["O", 0.5232, 0.6356, 0.9023], ["O", 0.2451, 0.474, 0.8162], ["O", 0.5946, 0.5348, 0.5766], ["O", 0.0588, 0.4433, 0.593], ["O", 0.8441, 0.4703, 0.5599], ["Hf", 0.1946, 0.3949, 0.8736], ["O", 0.3473, 0.0455, 0.6183], ["O", 0.9466, 0.6761, 0.7243], ["Hf", 0.2529, 0.6582, 0.8292], ["O", 0.745, 0.1164, 0.5762], ["O", 0.7617, 0.6962, 0.4879], ["O", 0.2694, 0.538, 0.6445], ["O", 0.9818, 0.3611, 0.7399], ["O", 0.0486, 0.4636, 0.5001], ["O", 0.0356, 0.0541, 0.486], ["O", 0.5983, 0.6696, 0.7357], ["Ga", 0.3087, 0.1421, 0.8733], ["O", 0.9332, 0.5184, 0.7935], ["O", 0.5737, 0.4953, 0.4973], ["O", 0.4963, 0.3897, 0.7995], ["O", 0.7034, 0.0604, 0.9534], ["Hf", 0.009, 0.804, 0.7731], ["O", 0.1815, 0.6735, 0.703], ["O", 0.7298, 0.7201, 0.5645], ["O", 0.6531, 0.3472, 0.7218], ["O", 0.5888, 0.8726, 0.627], ["O", 0.3919, 0.4099, 0.9847], ["Hf", 0.5399, 0.5567, 0.7791], ["O", 0.1593, 0.7011, 0.579], ["O", 0.1838, 0.2746, 0.6557], ["O", 0.1772, 0.5839, 0.8794], ["O", 0.3967, 0.3687, 0.4685], ["Hf", 0.369, 0.6322, 0.6933], ["O", 0.1903, 0.8853, 0.7673], ["O", 0.1988, 0.2335, 0.9077], ["O", 0.5459, 0.1743, 0.8604], ["O", 0.2204, 0.2211, 0.5789], ["O", 0.6079, 0.3837, 0.8875], ["Hf", 0.1362, 0.1201, 0.5328], ["Ga", 0.8663, 0.7169, 0.675], ["Ga", 0.3009, 0.6715, 0.5513], ["O", 0.6171, 0.5625, 0.9781], ["O", 0.7368, 0.0281, 0.8406], ["Ga", 0.9832, 0.3789, 0.5438], ["O", 0.8651, 0.8877, 0.9809], ["O", 0.8271, 0.0067, 0.6371], ["O", 0.6718, 0.6031, 0.8205], ["Hf", 0.8704, 0.0035, 0.6988], ["Hf", 0.5833, 0.7353, 0.8562], ["O", 0.3745, 0.419, 0.8943], ["Hf", 0.0825, 0.8681, 0.5834], ["Hf", 0.5144, 0.4772, 0.9279], ["O", 0.394, 0.8737, 0.4634], ["O", 0.357, 0.0338, 0.8191], ["O", 0.4267, 0.8166, 0.9647], ["O", 0.73, 0.2208, 0.4901], ["Hf", 0.4767, 0.4169, 0.553], ["O", 0.1921, 0.4049, 0.7322], ["O", 0.827, 0.2492, 0.7826], ["O", 0.0596, 0.0483, 0.6058], ["O", 0.8612, 0.5258, 0.8843], ["O", 0.5825, 0.8583, 0.799], ["Hf", 0.1234, 0.2364, 0.7144], ["Ga", 0.9426, 0.3537, 0.8016], ["O", 0.4231, 0.7594, 0.5783], ["O", 0.8285, 0.7621, 0.7848], ["Hf", 0.3254, 0.3564, 0.7723], ["Ga", 0.9004, 0.0794, 0.5863], ["Hf", 0.8507, 0.6327, 0.8365], ["O", 0.0175, 0.7206, 0.9477], ["O", 0.4118, 0.3376, 0.6092], ["Ga", 0.7527, 0.1064, 0.7891], ["O", 0.9196, 0.9122, 0.5588], ["O", 0.3652, 0.8094, 0.6985], ["Ga", 0.4601, 0.1748, 0.6027], ["Ga", 0.6643, 0.0302, 0.621], ["O", 0.1535, 0.8393, 0.6427], ["O", 0.7385, 0.1384, 0.7041], ["O", 0.7566, 0.7788, 0.869], ["O", 0.5313, 0.0345, 0.5746], ["Hf", 0.6318, 0.1066, 0.5228], ["Hf", 0.7187, 0.5683, 0.5309], ["O", 0.3207, 0.5024, 0.5578], ["O", 0.9802, 0.2148, 0.5508], ["O", 0.0238, 0.3381, 0.8514], ["O", 0.9522, 0.9986, 0.902], ["O", 0.8409, 0.3551, 0.6532], ["Hf", 0.2348, 0.3874, 0.6084], ["O", 0.9798, 0.7617, 0.841], ["O", 0.8596, 0.3918, 0.4574], ["O", 0.9781, 0.2264, 0.9484], ["O", 0.7587, 0.6117, 0.6466], ["O", 0.8944, 0.8618, 0.4635], ["O", 0.196, 0.0651, 0.69], ["O", 0.0125, 0.8989, 0.7156], ["O", 0.0209, 0.5185, 0.6718], ["Hf", 0.176, 0.03, 0.8033], ["Hf", 0.3624, 0.8909, 0.9119], ["O", 0.2805, 0.799, 0.8673], ["Ga", 0.1993, 0.1167, 0.631], ["Hf", 0.8794, 0.9147, 0.8556], ["Hf", 0.127, 0.6505, 0.6424], ["O", 0.5621, 0.2852, 0.9556], ["O", 0.6912, 0.9453, 0.5088], ["Hf", 0.5303, 0.0153, 0.8259], ["Hf", 0.6118, 0.6927, 0.6175], ["Ga", 0.1117, 0.5993, 0.9323], ["O", 0.1171, 0.111, 0.9919], ["O", 0.2565, 0.6927, 0.4963], ["O", 0.5299, 0.25, 0.5506], ["O", 0.0772, 0.4384, 0.9273], ["O", 0.9587, 0.7032, 0.6259], ["O", 0.2088, 0.9571, 0.95], ["Hf", 0.058, 0.5377, 0.7377], ["O", 0.7703, 0.8373, 0.6928], ["Hf", 0.8237, 0.2922, 0.7115]]}, "structure_after_r2scan": {"lattice_angstrom": [[11.229, 0.0, 0.0], [0.0, 11.229, 0.0], [0.0, 0.0, 31.67]], "sites_fractional": [["Ge", 0.9854, 0.9821, 0.44], ["Ge", 0.2835, 0.2662, 0.445], ["Ge", 0.9924, 0.4645, 0.4463], ["Ge", 0.2817, 0.7658, 0.4471], ["Ge", 0.4801, 0.9835, 0.4388], ["Ge", 0.7679, 0.2634, 0.4383], ["Ge", 0.4949, 0.4704, 0.443], ["Ge", 0.7851, 0.767, 0.4369], ["Ge", 0.3713, 0.1208, 0.3955], ["Ge", 0.3796, 0.6203, 0.4015], ["Ge", 0.8758, 0.119, 0.396], ["Ge", 0.8904, 0.6148, 0.399], ["Si", 0.1378, 0.3722, 0.4009], ["Si", 0.1358, 0.8734, 0.4018], ["Si", 0.6293, 0.3705, 0.3959], ["Si", 0.6325, 0.8787, 0.3999], ["Si", 0.2444, 0.998, 0.3541], ["Si", 0.2507, 0.5006, 0.356], ["Si", 0.7474, 0.9996, 0.3537], ["Si", 0.7513, 0.5009, 0.355], ["Ge", 0.0066, 0.2517, 0.3555], ["Ge", 0.0086, 0.7524, 0.3557], ["Ge", 0.5003, 0.2492, 0.3535], ["Ge", 0.5054, 0.7506, 0.3563], ["Ge", 0.1264, 0.1236, 0.3102], ["Ge", 0.3736, 0.3764, 0.3102], ["Ge", 0.1264, 0.6236, 0.3102], ["Ge", 0.3736, 0.8764, 0.3102], ["Ge", 0.6264, 0.1236, 0.3102], ["Ge", 0.8736, 0.3764, 0.3102], ["Ge", 0.6264, 0.6236, 0.3102], ["Ge", 0.8736, 0.8764, 0.3102], ["Ge", 0.0014, 0.9986, 0.2649], ["Ge", 0.2486, 0.2514, 0.2649], ["Ge", 0.0014, 0.4986, 0.2649], ["Ge", 0.2486, 0.7514, 0.2649], ["Ge", 0.5014, 0.9986, 0.2649], ["Ge", 0.7486, 0.2514, 0.2649], ["Ge", 0.5014, 0.4986, 0.2649], ["Ge", 0.7486, 0.7514, 0.2649], ["Ge", 0.3736, 0.1236, 0.2206], ["Ge", 0.3736, 0.6236, 0.2206], ["Ge", 0.8736, 0.1236, 0.2206], ["Ge", 0.8736, 0.6236, 0.2206], ["Si", 0.1264, 0.3764, 0.2206], ["Si", 0.1264, 0.8764, 0.2206], ["Si", 0.6264, 0.3764, 0.2206], ["Si", 0.6264, 0.8764, 0.2206], ["Si", 0.2486, 0.9986, 0.1773], ["Si", 0.2486, 0.4986, 0.1773], ["Si", 0.7486, 0.9986, 0.1773], ["Si", 0.7486, 0.4986, 0.1773], ["Ge", 0.0014, 0.2514, 0.1773], ["Ge", 0.0014, 0.7514, 0.1773], ["Ge", 0.5014, 0.2514, 0.1773], ["Ge", 0.5014, 0.7514, 0.1773], ["Ge", 0.1264, 0.1236, 0.133], ["Ge", 0.3736, 0.3764, 0.133], ["Ge", 0.1264, 0.6236, 0.133], ["Ge", 0.3736, 0.8764, 0.133], ["Ge", 0.6264, 0.1236, 0.133], ["Ge", 0.8736, 0.3764, 0.133], ["Ge", 0.6264, 0.6236, 0.133], ["Ge", 0.8736, 0.8764, 0.133], ["Ge", 0.9954, 0.0023, 0.0876], ["Ge", 0.2482, 0.2489, 0.0856], ["Ge", 0.9979, 0.5027, 0.0848], ["Ge", 0.2451, 0.7537, 0.0881], ["Ge", 0.4997, 0.9984, 0.0839], ["Ge", 0.7474, 0.2508, 0.0885], ["Ge", 0.5012, 0.5012, 0.0911], ["Ge", 0.7467, 0.7545, 0.0873], ["Ge", 0.3651, 0.1161, 0.0365], ["Ge", 0.3755, 0.6247, 0.0483], ["Ge", 0.8592, 0.1204, 0.0421], ["Ge", 0.8599, 0.6257, 0.0401], ["Si", 0.13, 0.3815, 0.0408], ["Si", 0.1137, 0.8709, 0.0441], ["Si", 0.6251, 0.3813, 0.0481], ["Si", 0.6315, 0.8777, 0.0393], ["Si", 0.2071, 0.0053, 0.9992], ["Si", 0.2758, 0.4943, 0.0031], ["Si", 0.7587, 0.9886, 0.992], ["Si", 0.7205, 0.5086, 0.9993], ["Ge", 0.0059, 0.2371, 0.0038], ["Ge", 0.9652, 0.7758, 0.9975], ["Ge", 0.482, 0.2818, 0.0046], ["Ge", 0.5115, 0.7306, 0.0013], ["O", 0.3784, 0.53, 0.7416], ["Hf", 0.5451, 0.2085, 0.7136], ["O", 0.4252, 0.6586, 0.8158], ["Hf", 0.8746, 0.5026, 0.6243], ["O", 0.478, 0.6235, 0.654], ["O", 0.3068, 0.2735, 0.8356], ["O", 0.9824, 0.9767, 0.8062], ["O", 0.3798, 0.2555, 0.7277], ["O", 0.7934, 0.4367, 0.9638], ["O", 0.5718, 0.118, 0.7715], ["Ga", 0.4205, 0.9222, 0.5967], ["O", 0.17, 0.9594, 0.5442], ["Ga", 0.4661, 0.3332, 0.8515], ["O", 0.2224, 0.2103, 0.4908], ["O", 0.2343, 0.5855, 0.9674], ["O", 0.3803, 0.064, 0.9115], ["O", 0.4891, 0.0902, 0.4782], ["O", 0.1522, 0.0518, 0.8649], ["Hf", 0.0757, 0.0954, 0.9221], ["O", 0.7936, 0.2519, 0.8919], ["O", 0.5442, 0.151, 0.6489], ["O", 0.1586, 0.1947, 0.7711], ["Hf", 0.6813, 0.8192, 0.7511], ["Hf", 0.6455, 0.1903, 0.9092], ["O", 0.9481, 0.1695, 0.7012], ["Ga", 0.7759, 0.8487, 0.5283], ["Hf", 0.1872, 0.897, 0.6996], ["Hf", 0.8956, 0.3853, 0.9121], ["O", 0.5051, 0.8962, 0.8752], ["O", 0.7767, 0.9864, 0.7553], ["O", 0.1129, 0.6709, 0.7815], ["O", 0.5162, 0.6329, 0.9009], ["O", 0.2314, 0.4789, 0.8159], ["O", 0.5691, 0.5443, 0.5737], ["O", 0.0382, 0.4512, 0.5917], ["O", 0.8234, 0.4786, 0.5585], ["Hf", 0.1797, 0.3984, 0.8731], ["O", 0.3279, 0.0559, 0.6155], ["O", 0.9262, 0.6845, 0.7235], ["Hf", 0.2407, 0.6616, 0.8285], ["O", 0.7268, 0.1242, 0.5748], ["O", 0.7548, 0.7048, 0.4883], ["O", 0.2479, 0.5466, 0.6428], ["O", 0.9643, 0.3703, 0.7384], ["O", 0.0363, 0.4677, 0.4996], ["O", 0.0175, 0.0677, 0.4833], ["O", 0.5964, 0.6713, 0.7355], ["Ga", 0.295, 0.1439, 0.8727], ["O", 0.9195, 0.5263, 0.7927], ["O", 0.5619, 0.5056, 0.4942], ["O", 0.4809, 0.394, 0.7982], ["O", 0.6963, 0.0597, 0.9535], ["Hf", 0.9956, 0.8115, 0.772], ["O", 0.159, 0.6827, 0.7013], ["O", 0.7048, 0.7303, 0.5639], ["O", 0.6357, 0.3547, 0.7217], ["O", 0.5678, 0.8797, 0.6266], ["O", 0.3869, 0.4097, 0.9845], ["Hf", 0.5292, 0.5598, 0.7771], ["O", 0.1397, 0.7095, 0.5769], ["O", 0.1666, 0.2852, 0.6543], ["O", 0.1653, 0.5869, 0.8789], ["O", 0.3902, 0.3718, 0.4691], ["Hf", 0.3447, 0.6369, 0.6921], ["O", 0.1743, 0.8959, 0.7656], ["O", 0.1857, 0.2369, 0.9072], ["O", 0.5307, 0.1755, 0.8595], ["O", 0.197, 0.2314, 0.5772], ["O", 0.5944, 0.3833, 0.886], ["Hf", 0.118, 0.1281, 0.5308], ["Ga", 0.8449, 0.724, 0.6737], ["Ga", 0.282, 0.679, 0.5497], ["O", 0.6026, 0.5856, 0.9802], ["O", 0.7219, 0.0355, 0.8404], ["Ga", 0.963, 0.3867, 0.5424], ["O", 0.8628, 0.8921, 0.9808], ["O", 0.8093, 0.0167, 0.636], ["O", 0.6597, 0.6068, 0.8193], ["Hf", 0.8538, 0.0129, 0.6977], ["Hf", 0.5691, 0.737, 0.8549], ["O", 0.3622, 0.4228, 0.8936], ["Hf", 0.0629, 0.8768, 0.5817], ["Hf", 0.501, 0.4753, 0.9265], ["O", 0.3954, 0.8668, 0.4618], ["O", 0.3406, 0.0381, 0.8176], ["O", 0.4316, 0.808, 0.9622], ["O", 0.7152, 0.223, 0.4871], ["Hf", 0.456, 0.4229, 0.5477], ["O", 0.1759, 0.4151, 0.7313], ["O", 0.8114, 0.2566, 0.7819], ["O", 0.0414, 0.0564, 0.6043], ["O", 0.8511, 0.5304, 0.8827], ["O", 0.5672, 0.863, 0.7972], ["Hf", 0.1068, 0.2463, 0.7128], ["Ga", 0.9275, 0.3615, 0.8008], ["O", 0.4027, 0.7667, 0.5783], ["O", 0.8157, 0.774, 0.7855], ["Hf", 0.3093, 0.3633, 0.7712], ["Ga", 0.8823, 0.0888, 0.585], ["Hf", 0.8372, 0.6398, 0.836], ["O", 0.0117, 0.7232, 0.9482], ["O", 0.3916, 0.3443, 0.605], ["Ga", 0.7359, 0.1141, 0.7887], ["O", 0.9, 0.9201, 0.5576], ["O", 0.3451, 0.8147, 0.6968], ["Ga", 0.4446, 0.1835, 0.6005], ["Ga", 0.6463, 0.0375, 0.6197], ["O", 0.1346, 0.8476, 0.6409], ["O", 0.7213, 0.1465, 0.7032], ["O", 0.7426, 0.7836, 0.8679], ["O", 0.5148, 0.0412, 0.5733], ["Hf", 0.6166, 0.1137, 0.521], ["Hf", 0.6988, 0.5785, 0.5303], ["O", 0.3013, 0.5099, 0.5561], ["O", 0.9603, 0.222, 0.5494], ["O", 0.0104, 0.3435, 0.8502], ["O", 0.9393, 0.0032, 0.9011], ["O", 0.8205, 0.3634, 0.6526], ["Hf", 0.2161, 0.3967, 0.6059], ["O", 0.9679, 0.7679, 0.8401], ["O", 0.8568, 0.3864, 0.4551], ["O", 0.9675, 0.2317, 0.9491], ["O", 0.738, 0.6195, 0.6447], ["O", 0.8901, 0.8665, 0.4611], ["O", 0.1786, 0.0741, 0.6879], ["O", 0.9962, 0.9073, 0.7143], ["O", 0.9996, 0.5281, 0.6703], ["Hf", 0.1596, 0.0392, 0.8019], ["Hf", 0.3556, 0.8898, 0.9128], ["O", 0.273, 0.799, 0.8683], ["Ga", 0.1806, 0.1277, 0.6289], ["Hf", 0.8655, 0.9201, 0.8544], ["Hf", 0.1055, 0.6601, 0.6405], ["O", 0.5552, 0.2842, 0.9548], ["O", 0.6768, 0.9527, 0.5061], ["Hf", 0.5134, 0.0178, 0.8243], ["Hf", 0.5865, 0.6988, 0.6164], ["Ga", 0.105, 0.6022, 0.9323], ["O", 0.1094, 0.1129, 0.991], ["O", 0.244, 0.6969, 0.4942], ["O", 0.5163, 0.2584, 0.5486], ["O", 0.0637, 0.4427, 0.9269], ["O", 0.9379, 0.7134, 0.6244], ["O", 0.2014, 0.9579, 0.95], ["Hf", 0.0399, 0.5468, 0.7363], ["O", 0.7534, 0.8474, 0.6918], ["Hf", 0.8062, 0.3, 0.7109]]}, "definitions": "The barrier for holes is the channel's valence edge less the insulator's, and that for electrons is the insulator's conduction edge less the channel's. By our own rule, the glass's valence edge passes over one filled level for every 20 anions, which in oxides usually puts it 0.2 to 0.7 eV under the highest, and with nitrogen can put it further. Its conduction edge passes over up to as many empty levels that are spread over fewer than ten atoms.", "run_times": ["r²SCAN and HSE06 on the channel's crystal in our DFT code (8 atoms): 227 s on 16 vCPUs (AMD EPYC).", "melt, quench and vibrations of the glass with PET-MAD, 6 runs (114 atoms): 1,248 to 3,515 s each on 4 vCPUs (AMD EPYC, Intel Xeon).", "r²SCAN relaxation of the glass in our DFT code, 6 runs (114 atoms): 141 to 385 s each on 16 vCPUs (AMD EPYC).", "levels of the glass in our DFT code, once with HSE06 and twice with dielectric-dependent PBE0, 6 runs (114 atoms): 635 to 1,113 s each on 16 vCPUs (AMD EPYC, Intel Xeon).", "melt and quench of the insulator on the channel with PET-MAD, 10 runs (235 atoms): 595 to 1,484 s each on 16 vCPUs (AMD EPYC, Intel Xeon).", "r²SCAN relaxation of the stack in our DFT code, 10 runs (235 atoms): 213 to 1,477 s each on 16 vCPUs (AMD EPYC, Intel Xeon)."]}